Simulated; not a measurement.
{"formula": "CrTiNbO6", "space_group": "P4_2nm", "property": "relaxed structure and formation energy", "method": {"name": "r²SCAN+U (U = 1 eV on Cr and 1.4 eV on Ti)", "program": "dft", "known_error": "On oxides and halides with a U in our tests, it missed measured formation enthalpies by 0.03 eV per atom and volumes by 1% on average. Its competing phases and elements may have used any of our builds. Put on one zero, their energies agreed within 0.13 meV per atom in nine of ten, but about one magnetic run in fifty ended in another state."}, "notes": ["The hull is built from a list of measured and predicted phases of these elements, in the same method. Most of those were relaxed by a learned potential and then loosely by DFT, which in a few left the potential's cell as it was.", "The energies of the metals with a U, and of O₂, F₂ and Cl₂, each have a shift that is fitted to measured formation enthalpies.", "A label such as O1 counts that element's sites, in the structure's order.", "The formation energy is relative to Cr's fitted energy, Ti's fitted energy, bcc Nb and O₂'s fitted energy.", "Our list of phases has no other structure of this formula, so none was compared.", "The relaxed crystal is itself among the listed phases, one from the Materials Project.", "Its gap is called direct or indirect in the zone of the magnetic cell, which is twice as large as the crystal's primitive cell and folds its bands.", "In our tests on oxides, the gap in r²SCAN with a U missed measured ones by 0.5 eV on average, and was about as often too wide as too narrow.", "r²SCAN+U can choose the wrong magnetic order, or give one to a crystal that really has none."], "caution": "Some of these results are doubtful; see the notes after them.", "values": {"formation_energy_eV_per_atom": -2.93, "energy_above_hull_meV_per_atom": 7, "band_gap_eV": 2.1, "gap_is_direct": false, "least_direct_gap_eV": 2.18, "density_g_per_cm3": 4.97, "volume_Å3_per_atom": 10.73, "magnetic_order": "antiferromagnetic", "kind_of_order_is_decided_in_this_method": true, "net_moment_μB_per_formula_unit": 0.0, "dimensions_of_bonding": 3, "is_polar": true, "nearest_neighbours_Å": {"Ti–O": 1.94, "Nb–O": 1.97, "Cr–O": 1.98}, "neighbours": {"Cr": "6 O (2 at 1.98, 2 at 1.99 and 2 at 2.00 Å) [CrO₆ octahedron, angles 80 to 99°]", "Ti": "6 O (2 at 1.94 and 4 at 1.98 Å) [TiO₆ octahedron, angles 81 to 99°]", "Nb": "6 O (2 at 1.97, 2 at 1.98 and 2 at 2.00 Å) [NbO₆ octahedron, angles 80 to 99°]", "O1": "1 Ti at 1.94 Å, 1 Cr at 1.98 Å and 1 Nb at 2.00 Å", "O2": "1 Ti at 1.98 Å, 1 Nb at 1.98 Å and 1 Cr at 2.00 Å", "O3": "1 Nb at 1.97 Å, 1 Ti at 1.98 Å and 1 Cr at 1.99 Å"}, "shortest_distances_of_other_pairs_Å": {"Cr–Ti": 2.98, "Cr–Nb": 3.0, "Ti–Nb": 3.02}, "lowest_mixture_of_other_formulas": [{"formula": "CrNbO4", "space_group": "C2/m", "share_of_atoms": 0.667, "formation_energy_eV_per_atom": -2.755, "structure_is_from": "Alexandria"}, {"formula": "TiO2", "space_group": "I4_1/amd", "share_of_atoms": 0.333, "formation_energy_eV_per_atom": -3.301, "structure_is_from": "the Materials Project"}], "energy_above_that_mixture_meV_per_atom": 7}, "structure": {"cell": {"a": 4.634, "c": 8.995}, "sites": [["Cr", "2a", 0, 0, 0], ["Ti", "2a", 0, 0, 0.3311], ["Nb", "2a", 0, 0, 0.667], ["O", "4c", 0.1943, 0.1943, 0.1685], ["O", "4c", 0.1951, 0.1951, 0.499], ["O", "4c", 0.1984, 0.1984, 0.8318]], "relaxed_in": "r²SCAN+U (U = 1 eV on Cr and 1.4 eV on Ti)", "before_relaxation": {"source": "a calculated one from the Materials Project", "space_group": "P4_2nm", "cell": {"a": 4.704, "c": 9.086}, "sites": [["Cr", "2a", 0, 0, 0], ["Ti", "2a", 0, 0, 0.331], ["Nb", "2a", 0, 0, 0.6671], ["O", "4c", 0.1937, 0.1937, 0.17], ["O", "4c", 0.1945, 0.1945, 0.4977], ["O", "4c", 0.1999, 0.1999, 0.8309]]}}, "notes_on_the_results": {"notes": ["A learned potential took the relaxation's first steps, and DFT finished it. Its relaxation looked for no distortion of lower symmetry, except any that an order of spins or orbitals brings. A separate calculation of its harmonic phonons, in the same method, gave an imaginary mode. That may mean that the crystal would distort at 0 K, but in a metal or a magnet it can also be only an error of that calculation. These values are for the structure as given.", "Through its 6 O, Cr shares edges with 1 Ti and 1 Nb, and corners with 4 Ti and 4 Nb. Through its 6 O, Ti shares edges with 1 Cr and 1 Nb, and corners with 4 Cr and 4 Nb. Through its 6 O, Nb shares edges with 1 Cr and 1 Ti, and corners with 4 Cr and 4 Ti.", "The TiO₂ in the mixture lies 8 meV per atom below its usual form, which is in space group P4_2/mnm (COD 9001681).", "Occupations of the d shells' natural orbitals, out of 1 for each spin, with U = 1 eV on Cr and 1.4 eV on Ti: Cr, majority 0.98 × 2, 0.97, 0.31, 0.29 and minority 0.24, 0.23, 0.09 × 2, 0.08; Ti, 0.30, 0.29, 0.17, 0.16, 0.13 in both spins."]}, "run_times": {"relaxation_and_ground_state": ["r²SCAN+U single point, 8 runs (spin-polarised): from 7 s (18 atoms, 75 k-points) to 39 s (36 atoms, 96 k-points) on 16 vCPUs, summing to 2.6 min.", "r²SCAN+U single point, 5 runs (light settings): from 13 s (18 atoms, 75 k-points) to 48 s (36 atoms, 32 k-points, spin-polarised) on 4 vCPUs (AMD EPYC), summing to 2.5 min.", "r²SCAN+U relaxation (18 atoms, 75 k-points, spin-polarised, 7 steps): 23 s on 4 vCPUs (AMD EPYC 9R45).", "r²SCAN+U single point with band energies, 2 runs (36 atoms, 96 k-points, spin-polarised): 5 s (bands at 38 k-points) and 6 s (bands at 71 k-points) on one H100 GPU.", "Together these used 53 vCPU-minutes and 11 s of an H100."]}}